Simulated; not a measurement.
{"formula": "RhPd2Bi", "space_group": "P4/mmm", "property": "optical response and colour of a metal", "method": {"name": "r²SCAN", "program": "dft", "known_error": "In our tests on 21 metals, its reflectance near 633 nm missed the measured one by 4 percentage points in the median, but by 19 to 28 in copper, TiN and AuAl₂, and in an earlier test by 38 in VN."}, "notes": ["The spectrum is that of independent particles, without local fields or spin–orbit coupling. The free electrons' damping isn't calculated, but taken as 0.1 eV. The transitions between bands are smeared by 0.1 eV, and their lifetimes, which would smooth peaks and dips, are left out.", "A reflectance is a flat surface's at normal incidence, and the colour is that of its mirror reflection in daylight. They and ε are means over polarisations. The film is free-standing and has that mean ε, and the sunlight is AM1.5G. The sphere is far smaller than the wavelength, and a value for a range is a mean over photon energy. The dip is the lowest clear local minimum from 390 to 750 nm, and its place is only rough.", "The lowest plasmon is taken as the first energy at which ε₁ rises through zero with an ε₂ under 2, or under 5 if that zero is sharp. The strongest peak of energy loss can lie far higher. Over 8 eV ε₁ often grazes zero, so the plasmon can be many eV wide, and another zero could have counted. Its energy hasn't been tested against measurement."], "values": {"unscreened_plasma_energy_of_free_electrons_eV": 2.64, "least_unscreened_plasma_energy_over_polarisations_eV": 2.54, "polarisation_of_plasmon_and_onset": "none, as they are those of the mean ε", "lowest_plasmon_eV": 19.12, "interband_onset_eV": null, "reflectance_percent": {"450 nm": 67, "550 nm": 64, "633 nm": 61, "650 nm": 61}, "permittivity_at_633_nm": {"ε1": 3.6, "ε2": 34}, "dip_in_reflectance": {"wavelength_nm": 670, "reflectance_percent": 61}, "interband_ε2": {"0.5 eV": 43, "0.75 eV": 45, "1 eV": 57, "1.25 eV": 50, "1.5 eV": 36, "2 eV": 34, "3 eV": 15, "5 eV": 6.8}, "colour_CIELAB": {"L*": 83, "a*": 1, "b*": -2, "C*": 3}, "sunlight_absorbed_by_an_opaque_piece_percent": 37, "daylight_through_a_10_nm_film_percent": 13, "width_of_hyperbolic_range_eV": 0.0, "absorption_of_a_small_sphere_in_water_um2_per_um3": {"400 to 700 nm": 10, "700 to 1350 nm": 3.0}, "mean_interband_ε2_from_800_to_2500_nm": 48}, "structure": {"cell": {"a": 4.002, "c": 4.183}, "sites": [["Rh", "1a", 0, 0, 0], ["Pd", "2e", 0, 0.5, 0.5], ["Bi", "1c", 0.5, 0.5, 0]], "relaxed_in": "r²SCAN", "starting_structure": "a calculated one from the Alexandria database"}, "ground_state": {"method": "r²SCAN", "program": "dft", "energy_above_hull_meV_per_atom": 68, "magnetic_order": "none"}, "notes_on_the_results": {"notes": ["The free electrons' plasma energy is 2.64 eV (2.7 across c and 2.5 along c). The mean ε₁ first rises through zero at 0.30 eV, but with an ε₂ of 61 that is too damped to count as a plasmon. The lowest zero that is sharp, or has little loss, is the plasmon at 19.12 eV.", "Up to 8 eV, the mean ε₂ of the transitions between bands has a local peak of 63 at 1.1 eV. It is already over 1 at 0.3 eV, the lowest energy that is looked at, so no onset is given. A clear window, in which it stays under 1 just above the plasmon, is looked for only where the plasmon lies under 5 eV.", "At 633 nm, by axis, ε is −2.0 + 33i across c and 15 + 35i along c. Depending on the polarisation, it reflects 62% across c and 58% along c, a contrast of 4 points.", "The absorption of a small sphere of it in water has no strong, clear peak between 0.5 and 5 eV, but rises to 74 μm² per μm³ by 5 eV. The sphere's plasmon needs ε₁ near −3.5 and a small ε₂.", "From 1.19 eV to 2.24 eV, ε₁ is negative for one polarisation and positive for another, and that is the widest of several such stretches. But to count as hyperbolic it has to be larger in size than ε₂ in both, and no such range is 0.05 eV wide. Within that stretch it comes nearest at 2.13 eV, where ε is −6.1 + 33i across c and 7.2 + 39i along c."]}, "run_times": {"this_property": ["r²SCAN single point with independent-particle optics (4 atoms, 864 k-points, 72 bands, k·p interpolation between the k-points): 35 s on 4 vCPUs (Intel Xeon)."]}}